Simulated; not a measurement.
{"formula": "YAlWO6", "space_group": "P-31c", "property": "lattice thermal conductivity", "of": {"temperature_K": 600}, "method": {"name": "the phonons' Boltzmann equation with three-phonon, four-phonon and isotope scattering, and wave-like tunnelling between branches, on forces from r²SCAN", "program": "The DFT code, phono3py 4.13 and FourPhonon 1.3, with our own scripts for the force constants", "known_error": "In our test of r²SCAN near 300 K on 7 crystals with such strongly damped phonons, it was typically a factor of 1.4 from the measured value, and mostly too low."}, "notes": ["The crystal is taken as perfectly ordered, and any mixing of its elements on one kind of site, as in a solid solution, would usually lower the conductivity, and greatly if their masses differ widely.", "The conductivity is a mean over directions, for the perfect lattice as it is at 0 K, whether or not that survives to this temperature.", "The force constants were fitted to the forces in 78 randomly displaced supercells, with Born charges found by perturbation theory with r²SCAN.", "The strongest bonds set the cubic forces' share, which says little of a loosely held atom.", "The carriers' medians are weighted by the heat that each mode carries, and that of the free path needn't be the product of the other two. These medians follow whichever modes still carry the heat, so more scattering can raise them.", "Branches are counted from the lowest at each wavevector.", "The phonons' mesh has 405 wavevectors, and a listed mode's share of the heat is that of all its equivalent wavevectors together. The modes nearest Γ also stand for the longer waves that the mesh misses, so their shares, and those of the lowest frequencies, depend on the mesh.", "Tunnelling between branches is in the conductivity, and is left out of the shares of the heat and of the medians.", "Wavevectors q are in the reciprocal axes of the conventional cell.", "The values leave out spin–orbit coupling.", "The remaining notes are on the crystal's structure and ground state.", "In a wide-gap oxide of Ti, V, Nb, Ta, Mo or W, the gap in r²SCAN is typically 0 to 15% below the measured edge of absorption, by our tests."], "caution": "Some of these results are doubtful; see the notes after them.", "values": {"conductivity_W_per_m_K": 3.4, "conductivity_by_axis_W_per_m_K": {"a": 3.7, "b": 3.7, "c": 2.8}, "isotopically_pure_conductivity_W_per_m_K": 3.4, "conductivity_in_100_nm_grains_W_per_m_K": 2.8, "conductivity_by_axis_within_one_100_nm_grain_W_per_m_K": {"a": 3.0, "b": 3.0, "c": 2.3}, "frequency_below_which_heat_is_carried_in_100_nm_grains_cm-1": {"50%": 75, "90%": 235}, "percent_of_heat_by_the_lowest_three_branches_in_100_nm_grains": 58, "lattice_thermal_diffusivity_mm2_per_s": 1.1, "isochoric_heat_capacity_MJ_per_m3_K": 3.21, "heat_carriers": {"median_free_path_nm": 15, "median_speed_km_per_s": 3.1, "median_lifetime_ps": 4.2, "percent_of_heat_capacity_that_carries_half_the_heat": 0.61}, "frequency_below_which_heat_is_carried_cm-1": {"50%": 69, "90%": 196}, "percent_of_heat_by_frequency_cm-1": {"0 to 50": 29, "50 to 100": 45, "100 to 150": 12, "150 to 200": 4, "200 to 250": 3, "250 to 300": 1, "300 to 350": 2, "over 350": 4}, "percent_of_heat_by_branch": {"1": 20, "2": 20, "3": 26, "4": 6, "5": 7, "6": 5, "7 to 54": 16}, "modes_that_carry_the_most_heat": [{"branch": 3, "at": "q = (1/9, 0, 0)", "equivalent_wavevectors": 6, "frequency_cm-1": 61, "speed_km_per_s": 6.9, "lifetime_ps": 10, "percent_of_heat": 9.9}, {"branch": 1, "at": "q = (1/9, 0, 1/5)", "equivalent_wavevectors": 12, "frequency_cm-1": 36, "speed_km_per_s": 3.1, "lifetime_ps": 23, "percent_of_heat": 7.1}, {"branch": 2, "at": "q = (1/9, 0, 1/5)", "equivalent_wavevectors": 12, "frequency_cm-1": 38, "speed_km_per_s": 4.0, "lifetime_ps": 11, "percent_of_heat": 5.5}, {"branch": 3, "at": "q = (1/9, 0, 1/5)", "equivalent_wavevectors": 12, "frequency_cm-1": 72, "speed_km_per_s": 6.3, "lifetime_ps": 4.3, "percent_of_heat": 5.5}, {"branch": 3, "at": "q = (0, 0, 1/5)", "equivalent_wavevectors": 2, "frequency_cm-1": 40, "speed_km_per_s": 5.5, "lifetime_ps": 26, "percent_of_heat": 4.4}, {"branch": 2, "at": "q = (1/9, 0, 0)", "equivalent_wavevectors": 6, "frequency_cm-1": 36, "speed_km_per_s": 4.1, "lifetime_ps": 11, "percent_of_heat": 3.7}, {"branch": 1, "at": "q = (1/9, 0, 0)", "equivalent_wavevectors": 6, "frequency_cm-1": 26, "speed_km_per_s": 2.9, "lifetime_ps": 18, "percent_of_heat": 2.8}, {"branch": 5, "at": "q = (1/9, 0, 2/5)", "equivalent_wavevectors": 12, "frequency_cm-1": 92, "speed_km_per_s": 4.8, "lifetime_ps": 3.0, "percent_of_heat": 1.8}], "heat_capacity_weighted_anharmonic_linewidth_percent_of_frequency": 4.5, "cubic_forces_at_classical_thermal_displacements_percent_of_harmonic": 20, "four_phonon_percent_of_heat_carrying_phonons_scattering": 7, "tunnelling_percent_of_conductivity": 18}, "structure": {"cell": {"a": 5.009, "c": 9.733}, "sites": [["Y", "2b", 0, 0, 0], ["Al", "2c", "1/3", "2/3", 0.25], ["W", "2d", "2/3", "1/3", 0.25], ["O", "12i", 0.0024, 0.3674, 0.1421]], "relaxed_in": "r²SCAN", "starting_structure": "a calculated one from the Alexandria database"}, "ground_state": {"method": "r²SCAN", "program": "dft", "energy_above_hull_meV_per_atom": 28, "magnetic_order": "none"}, "notes_on_the_results": {"notes": ["The conductivity would be 6% higher without four-phonon scattering, and 1% higher in the relaxation-time approximation.", "Our own correction for the longest sound waves, which phono3py's mesh samples poorly, gives 13% of the conductivity.", "The grains' walls are taken to scatter every phonon. The conductivity in grains includes 0.61 W/(m K) of tunnelling, which was calculated again with the walls' scattering added to the modes' widths. The values by axis within one grain include tunnelling.", "Tunnelling isn't calculated again for the mean values without four-phonon scattering and with one isotope of each element, but is held at 0.61 W/(m K).", "By the fitted force constants, the lowest optical mode at Γ is 96 cm⁻¹, moving the atoms mostly perpendicular to c, with 64% of its kinetic energy on W and 28% on O; and the lowest mode of the waves that double the cell, at M, is 30 cm⁻¹, with 46% of its kinetic energy on Y and 45% on W. Under 40 cm⁻¹ the fit can be off by tens of cm⁻¹, and can hide a weak instability. A mode can be low because its atoms are heavy, so these shares needn't show which atom is held most loosely.", "At 600 K its phonons are strongly damped. Heat then also shifts their frequencies, which is left out, and can change the value by a third or more.", "A separate calculation of its harmonic spectrum, by frozen waves, found no imaginary mode at its own wavevectors."]}, "run_times": {"this_property": ["Drawing of randomly displaced supercells: 2 s on 4 vCPUs (AMD EPYC).", "r²SCAN single point, 76 runs: from 7 s (54 atoms, 2×2×2 k-mesh) to 20 s (90 atoms, 6 k-points) on 16 vCPUs (AMD EPYC), summing to 15 min.", "r²SCAN single point, 6 runs (54 atoms, 6 k-points): 15 to 22 s each on 4 vCPUs (AMD EPYC), summing to 1.9 min.", "r²SCAN DFPT permittivity and Born charges with their ground state (18 atoms, 48 k-points, further k-points of its own for the field's response): 22 s on 16 vCPUs (AMD EPYC).", "phono3py and FourPhonon, phonon Boltzmann transport with three-phonon scattering and randomly sampled four-phonon processes, after a fit of force constants to given forces (18 atoms, 405 three-phonon q-points): 5.5 min on 16 vCPUs (AMD EPYC).", "Together these used 5.6 vCPU-hours."]}}